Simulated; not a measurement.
{"formula": "Cu2MnSiS4", "space_group": "Pmn2_1", "property": "Raman spectrum", "method": {"name": "harmonic modes at Γ, from force constants by displacements in r²SCAN, and Born charges and Raman tensors by perturbation theory in PBEsol, with Placzek's formula for a powder's areas at 532 nm and 300 K, off resonance", "program": "The DFT code, with our own scripts for the modes, their symmetries and their areas", "known_error": "In our tests on 11 magnets with a gap, ten of them with a U, half of 62 measured Raman lines were met within 1.2%, and nine in ten within 3.8%."}, "notes": ["Strongest means of largest area. Widths aren't calculated, and a narrow line may stand taller.", "At third order the DFT code takes a magnet only in a GGA without a U, whose gap is usually far too narrow, and the response may then be several times too large. So the lines' areas, the permittivity and any longitudinal frequency are unsettled, and nothing that rests on them counts as a value.", "Only a few kinds of bond are examined in naming a mode's motion, so it may also stretch others.", "The magnetic order has less symmetry than the atoms, and the modes are averaged over its domains, so any splitting that it causes is left out.", "Scattering by magnons is left out.", "The remaining notes are on the crystal's structure and ground state.", "r²SCAN can choose the wrong magnetic order, or give one to a crystal that really has none."], "caution": "Some of these results are doubtful; see the notes after them.", "structure": {"cell": {"a": 7.49, "b": 6.38, "c": 6.16}, "sites": [["Cu", "4b", 0.2485, 0.1764, 0], ["Mn", "2a", 0, 0.3441, 0.4913], ["Si", "2a", 0, 0.6762, 0.9909], ["S", "2a", 0, 0.3569, 0.8838], ["S", "2a", 0, 0.6904, 0.3388], ["S", "4b", 0.2312, 0.8364, 0.8696]], "relaxed_in": "r²SCAN", "starting_structure": "a calculated one from the Materials Project"}, "values": {"lines_allowed_by_symmetry": 45, "strongest_line_cm-1": null, "strongest_line_percent_of_area": null, "strongest_line_efficiency_1e-9_per_cm_per_sr": null, "total_efficiency_1e-9_per_cm_per_sr": null, "lines": [{"frequency_cm-1": 61, "symmetry": "A2", "area_percent_of_strongest": null, "kinetic_energy_and_motion": "Cu 78%, S 22%"}, {"frequency_cm-1": 69, "symmetry": "A2", "area_percent_of_strongest": null, "kinetic_energy_and_motion": "Mn 50%, S 32%"}, {"frequency_cm-1": 74, "symmetry": "A1", "area_percent_of_strongest": null, "kinetic_energy_and_motion": "Cu 61%, S 21%, Mn 15%"}, {"frequency_cm-1": 77, "symmetry": "B1", "area_percent_of_strongest": null, "kinetic_energy_and_motion": "Cu 48%, Mn 32%, S 20%"}, {"frequency_cm-1": 85, "symmetry": "A2", "area_percent_of_strongest": null, "kinetic_energy_and_motion": "Cu 87%"}, {"frequency_cm-1": 86, "symmetry": "B1", "area_percent_of_strongest": null, "kinetic_energy_and_motion": "Cu 80%"}, {"frequency_cm-1": 89, "symmetry": "B2", "area_percent_of_strongest": null, "kinetic_energy_and_motion": "Cu 46%, Mn 35%, S 18%"}, {"frequency_cm-1": 91, "symmetry": "A1", "area_percent_of_strongest": null, "kinetic_energy_and_motion": "Mn 44%, Cu 32%, S 22%"}, {"frequency_cm-1": 101, "symmetry": "B2", "area_percent_of_strongest": null, "kinetic_energy_and_motion": "Cu 48%, S 24%, Mn 18%"}, {"frequency_cm-1": 106, "symmetry": "A2", "area_percent_of_strongest": null, "kinetic_energy_and_motion": "Cu 79%"}, {"frequency_cm-1": 115, "symmetry": "B2", "area_percent_of_strongest": null, "kinetic_energy_and_motion": "Mn 43%, Cu 40%, S 16%"}, {"frequency_cm-1": 117, "symmetry": "B1", "area_percent_of_strongest": null, "kinetic_energy_and_motion": "Cu 85%"}, {"frequency_cm-1": 118, "symmetry": "A1", "area_percent_of_strongest": null, "kinetic_energy_and_motion": "Cu 67%, Mn 20%"}, {"frequency_cm-1": 124, "symmetry": "A1", "area_percent_of_strongest": null, "kinetic_energy_and_motion": "Mn 44%, Cu 35%"}, {"frequency_cm-1": 138, "symmetry": "B2", "area_percent_of_strongest": null, "kinetic_energy_and_motion": "Cu 72%, Mn 22%"}, {"frequency_cm-1": 181, "symmetry": "B2", "area_percent_of_strongest": null, "kinetic_energy_and_motion": "S 37%, Cu 27%, Si 21%"}, {"frequency_cm-1": 190, "symmetry": "A1", "area_percent_of_strongest": null, "kinetic_energy_and_motion": "S 48%, Cu 27%, Si 23%; stretches Cu–S"}, {"frequency_cm-1": 200, "symmetry": "B1", "area_percent_of_strongest": null, "kinetic_energy_and_motion": "S 41%, Cu 23%, Mn 21%; stretches Cu–S"}, {"frequency_cm-1": 206, "symmetry": "A1", "area_percent_of_strongest": null, "kinetic_energy_and_motion": "S 37%, Cu 28%, Si 18%; stretches Cu–S"}, {"frequency_cm-1": 207, "symmetry": "A2", "area_percent_of_strongest": null, "kinetic_energy_and_motion": "S 53%, Si 26%, Mn 19%"}, {"frequency_cm-1": 221, "symmetry": "B2", "area_percent_of_strongest": null, "kinetic_energy_and_motion": "S 47%, Si 24%, Cu 20%; stretches Cu–S"}, {"frequency_cm-1": 243, "symmetry": "A2", "area_percent_of_strongest": null, "kinetic_energy_and_motion": "S 78%, Cu 22%; stretches Cu–S"}, {"frequency_cm-1": 262, "symmetry": "B2", "area_percent_of_strongest": null, "kinetic_energy_and_motion": "S 90%; stretches Cu–S"}, {"frequency_cm-1": 264, "symmetry": "A1", "area_percent_of_strongest": null, "kinetic_energy_and_motion": "S 87%; stretches Cu–S"}, {"frequency_cm-1": 272, "symmetry": "B1", "area_percent_of_strongest": null, "kinetic_energy_and_motion": "S 86%; stretches Cu–S"}, {"frequency_cm-1": 273, "symmetry": "A2", "area_percent_of_strongest": null, "kinetic_energy_and_motion": "S 76%, Mn 22%"}, {"frequency_cm-1": 274, "symmetry": "B1", "area_percent_of_strongest": null, "kinetic_energy_and_motion": "S 80%; stretches Cu–S"}, {"frequency_cm-1": 285, "symmetry": "B1", "area_percent_of_strongest": null, "kinetic_energy_and_motion": "S 87%; stretches Cu–S"}, {"frequency_cm-1": 287, "symmetry": "A2", "area_percent_of_strongest": null, "kinetic_energy_and_motion": "S 86%; stretches Cu–S"}, {"frequency_cm-1": 289, "symmetry": "A1", "area_percent_of_strongest": null, "kinetic_energy_and_motion": "S 87%; stretches Cu–S"}, {"frequency_cm-1": 308, "symmetry": "B1", "area_percent_of_strongest": null, "kinetic_energy_and_motion": "S 86%; stretches Cu–S"}, {"frequency_cm-1": 309, "symmetry": "B2", "area_percent_of_strongest": null, "kinetic_energy_and_motion": "S 87%; stretches Cu–S"}, {"frequency_cm-1": 309, "symmetry": "B2", "area_percent_of_strongest": null, "kinetic_energy_and_motion": "S 84%"}, {"frequency_cm-1": 309, "symmetry": "A2", "area_percent_of_strongest": null, "kinetic_energy_and_motion": "S 90%; stretches Cu–S"}, {"frequency_cm-1": 311, "symmetry": "A1", "area_percent_of_strongest": null, "kinetic_energy_and_motion": "S 75%, Mn 17%"}, {"frequency_cm-1": 318, "symmetry": "B2", "area_percent_of_strongest": null, "kinetic_energy_and_motion": "S 80%, Mn 16%"}, {"frequency_cm-1": 323, "symmetry": "A1", "area_percent_of_strongest": null, "kinetic_energy_and_motion": "S 81%"}, {"frequency_cm-1": 383, "symmetry": "B2", "area_percent_of_strongest": null, "kinetic_energy_and_motion": "S 98%"}, {"frequency_cm-1": 383, "symmetry": "A1", "area_percent_of_strongest": null, "kinetic_energy_and_motion": "S 100%"}, {"frequency_cm-1": 489, "symmetry": "B1", "area_percent_of_strongest": null, "kinetic_energy_and_motion": "Si 60%, S 40%; stretches Si–S"}, {"frequency_cm-1": 490, "symmetry": "A1", "area_percent_of_strongest": null, "kinetic_energy_and_motion": "Si 59%, S 41%; stretches Si–S"}, {"frequency_cm-1": 497, "symmetry": "A1", "area_percent_of_strongest": null, "kinetic_energy_and_motion": "Si 61%, S 39%; stretches Si–S"}, {"frequency_cm-1": 499, "symmetry": "A2", "area_percent_of_strongest": null, "kinetic_energy_and_motion": "Si 61%, S 39%; stretches Si–S"}, {"frequency_cm-1": 506, "symmetry": "B2", "area_percent_of_strongest": null, "kinetic_energy_and_motion": "Si 63%, S 37%; stretches Si–S"}, {"frequency_cm-1": 512, "symmetry": "B2", "area_percent_of_strongest": null, "kinetic_energy_and_motion": "Si 61%, S 39%; stretches Si–S"}], "optical_modes_by_where_symmetry_allows_them": {"Raman": "10A2", "Raman and infrared": "13A1 + 9B1 + 13B2"}, "mean_electronic_permittivity_in_PBEsol": null}, "ground_state": {"method": "r²SCAN", "program": "dft", "energy_above_hull_meV_per_atom": 0, "magnetic_order": "antiferromagnetic"}, "notes_on_the_results": {"notes": ["By the unsettled areas, the line of largest area, at 383 cm⁻¹ and of symmetry A1, has an efficiency of 2854 × 10⁻⁹ per cm and steradian, and 35% of the area of all the transverse lines. Together, they have 8162 × 10⁻⁹ per cm and steradian.", "In the vibration at 383 cm⁻¹, with the largest move of an atom taken as 0.1 Å, the first-order changes of length include +0.09 to +0.10 Å for Si–S (2.14 to 2.15 Å long), −0.05 to −0.04 Å for Cu–S (2.28 to 2.32 Å long, and changing most at 2.29) and −0.03 to −0.02 Å for Mn–S (2.40 to 2.44 Å long).", "For the three strongest lines by the unsettled areas, the sites with at least 15% of the kinetic energy are: S3 (46%), S2 (28%) and S1 (26%) in the A1 line at 383 cm⁻¹; S3 (44%) and S1 (41%) in the A1 line at 289 cm⁻¹; S1 (31%), S2 (29%), Cu (22%) and S3 (18%) in the A2 line at 243 cm⁻¹. An element's sites are numbered in the structure's order.", "With a least direct gap of only 1.07 eV in PBEsol, the Raman strengths are rough, and in our test a gap of 1.2 eV gave ZnO the wrong strongest line. They grow fast as a gap narrows, so any error in the gap shows in them, and a laser of 2.33 eV that is near the real gap, or above it, gives other strengths, by resonance.", "Polar modes are given at their transverse frequencies, with only the Raman area that is scattered within about 15 cm⁻¹ of those. Their longitudinal and oblique waves scatter at other frequencies, up to 529 cm⁻¹, and are left out of the lines, the total and the shares.", "A separate calculation of its harmonic spectrum, by frozen waves, found no imaginary mode at its own wavevectors.", "The remaining notes are on the crystal's structure and ground state.", "Without a U, the gap in r²SCAN of a compound with moments on an open d shell can be several times too narrow."]}, "run_times": {"this_property": ["r²SCAN finite-difference Γ-point phonons with their ground state (32 atoms, 32 k-points, spin-polarised): 75 min on 16 vCPUs (AMD EPYC).", "PBEsol single point (32 atoms, 16 k-points, spin-polarised): 31 s on 4 vCPUs (AMD EPYC).", "PBEsol single point, 2 runs (32 atoms, spin-polarised): 14 s (32 k-points) and 26 s (72 k-points) on 16 vCPUs (AMD EPYC).", "PBEsol DFPT Raman tensors and χ⁽²⁾ with their ground state (32 atoms, 36 k-points, 288-point k-mesh for the field's response in a reduced basis, spin-polarised): 2.7 h on 32 vCPUs (Intel Xeon).", "PBEsol DFPT permittivity and Born charges with their ground state (32 atoms, 32 k-points, further k-points of its own for the field's response, spin-polarised): 2.2 min on 16 vCPUs (AMD EPYC).", "PBEsol single point with band energies, 2 runs (32 atoms, 72 k-points, spin-polarised): 57 s (bands at 17 k-points) and 96 s (bands at 75 k-points) on 16 vCPUs (AMD EPYC).", "Together these used 109 vCPU-hours."]}}